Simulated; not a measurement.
{"formula": "In2Sn3Bi2", "space_group": "Pnnm", "property": "electric field gradients and quadrupole couplings", "method": {"name": "r²SCAN+rVV10", "program": "dft", "known_error": "In our tests on 74 crystals, 83 quadrupole couplings of various elements lay typically 10% from the measured ones, and within 25% four times in five, though small ones can be far off."}, "notes": ["The gradients are for atoms at rest. Vzz is the tensor's principal value of largest size. A coupling is the size of eQVzz/h, for the isotope's tabulated quadrupole moment Q (Stone, IAEA, INDC(NDS)-0833, 2021, and for Bi arXiv:2503.19488). A site's number counts its element's sites in the structure's order. The gradients are calculated with harder PAW data than usual, which can change the gradients at elements other than Bi by about a tenth.", "Spin–orbit coupling is left out, which can move the gradients at and beside In, Sn and Bi. In our tests it moved some heavy elements' by next to nothing, and Bi's in Bi₂Se₃ by over half."], "caution": "Some of these results are doubtful; see the notes after them.", "values": {"sites": {"In": {"Vzz_1e21_V_per_m2": 6.54, "asymmetry": 0.19, "isotope": "115In", "quadrupole_coupling_size_MHz": 122, "highest_NQR_line_MHz": 20.3}, "Sn1": {"Vzz_1e21_V_per_m2": -8.1, "asymmetry": 0.98}, "Sn2": {"Vzz_1e21_V_per_m2": -4.78, "asymmetry": 0.01}, "Bi": {"Vzz_1e21_V_per_m2": -16.3, "asymmetry": 0.61, "Vzz_axis": "at 15° to its shortest bond (to Sn)", "isotope": "209Bi", "quadrupole_coupling_size_MHz": 166, "highest_NQR_line_MHz": 26.8}}}, "structure": {"cell": {"a": 6.618, "b": 10.668, "c": 5.667}, "sites": [["In", "4g", 0.1807, 0.2711, 0], ["Sn", "2a", 0, 0, 0], ["Sn", "4g", 0.4115, 0.8629, 0], ["Bi", "4g", 0.2836, 0.578, 0]], "relaxed_in": "r²SCAN+rVV10", "starting_structure": "a calculated one from the Alexandria database"}, "ground_state": {"method": "r²SCAN+rVV10", "program": "dft", "energy_above_hull_meV_per_atom": 138, "magnetic_order": "none"}, "notes_on_the_results": {"notes": ["At Bi, a coarser mesh of k-points changes the gradient by 7%.", "By Löwdin's projections, Bi's p orbital along the axis of Vzz holds 1.01 electrons, and the two across it 0.96 each on average. These counts move charge from anions to cations, so they compare only between sites with like neighbours, and to about 0.03 electron. In our tests an imbalance of under 0.2 electron followed the gradient poorly.", "At In, Sn1 and Sn2, a coarser mesh of k-points may change the gradient by up to a quarter, or by 0.04 × 10²¹ V/m² where it is small.", "Where the asymmetry is near 1, Vzz's sign and axis say little.", "The remaining notes are on the crystal's structure and ground state.", "The crystal's relaxation began in space group P2_1/c with 14 atoms in the primitive cell, and ended within 0.03 Å of the higher symmetry of space group Pnnm."]}, "run_times": {"this_property": ["r²SCAN+rVV10 single point with electric field gradients, 2 runs (14 atoms, 800 eV cutoff): 63 s (240 k-points) and 2.0 min (448 k-points) on 16 vCPUs (AMD EPYC).", "r²SCAN+rVV10 single point (14 atoms, 240 k-points): 26 s on 16 vCPUs (AMD EPYC).", "Together these used 56 vCPU-minutes."]}}